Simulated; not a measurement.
{"formula": "HgTe", "space_group": "F-43m", "property": "relaxed structure and ground state", "method": {"name": "HSEsol", "program": "dft", "in_general": "The crystal is relaxed with density functional theory in a plane-wave PAW code, using HSEsol, a hybrid of PBEsol with a quarter of exact exchange at short range, with spin. DFT starts from a learned potential's guess (PET-MAD or PET-OMat) where that lies near the starting structure, and from the starting structure too where the guess goes far. A few collinear magnetic orders are tried wherever a moment survives, and the relaxation keeps the starting symmetry unless such an order lowers it. All this is at 0 K, for perfectly ordered crystals, without zero-point energy, spin–orbit coupling, a Hubbard U or long-range dispersion forces. Here r²SCAN relaxes each crystal first and searches its magnetic orders. HSEsol then relaxes it again on a coarser k-mesh, and its energy is corrected to the usual mesh by the change that r²SCAN shows between the two. In HSE06, where we tested it, that leaves an error of about 2 meV per atom in an insulator, and up to 20 in a metal. Where both functionals give a crystal no moments and a gap of over 0.15 eV, and r²SCAN shows that the coarser mesh displaces its structure, that is corrected in the same way.", "caveats": ["HSEsol keeps HSE06's screening length, which HSE06's authors chose partly by its agreement with 13 solids' measured band gaps."]}, "notes": ["HSEsol began from r²SCAN's result, and ran on a coarser k-mesh. Its energy is corrected to the usual mesh by the change that r²SCAN shows between the two, which in a metal leaves it uncertain by 5 to 20 meV per atom."], "structure": {"cell": {"a": 6.477}, "sites": [["Hg", "4a", 0, 0, 0], ["Te", "4c", 0.25, 0.25, 0.25]], "relaxed_in": "HSEsol", "starting_structure": "a measured one from the Crystallography Open Database", "before_relaxation": {"space_group": "F-43m", "cell": {"a": 6.46}, "sites": [["Hg", "4a", 0, 0, 0], ["Te", "4c", 0.25, 0.25, 0.25]]}}, "values": {"volume_Å3_per_atom": 33.96, "density_g_per_cm3": 8.02, "formation_energy_eV_per_atom": -0.267, "band_gap_eV": 0.0, "magnetic_order": "none"}, "measured": ["Measured at an unlisted temperature: a = 6.460 Å (Delves and Lewis, Journal of Physics and Chemistry of Solids 24, 549, 1963; COD 1537778). The relaxed volume is 0.8% larger."], "notes_on_the_results": {"notes": ["Relaxed HgTe: space group F-43m, 2 atoms in the primitive cell, 33.96 Å³ per atom, 8.02 g/cm³", "Neighbours: Hg has 4 Te at 2.80 Å [HgTe₄ tetrahedron]. Te has 4 Hg at 2.80 Å.", "Formation energy: −0.267 eV per atom, from solid Hg (space group R-3m) and trigonal Te (space group P3_121).", "Magnetism: no moments. No lower state with moments came from a search in r²SCAN.", "r²SCAN had relaxed the crystal to 35.49 Å³ per atom.", "Band gap (HSEsol): none, or under 0.05 eV. The band edges aren't followed once the gap has closed, so how far the bands overlap or have crossed is unknown."]}, "run_times": {"this_calculation": ["r²SCAN single point, 6 runs (2 atoms): from 2 s (9×9×9 k-mesh) to 22 s (9×9×9 k-mesh, spin-polarised, light settings) on 4 vCPUs (Intel Xeon), summing to 65 s.", "r²SCAN relaxation, 2 runs (2 atoms): 16 s (11×11×11 k-mesh, 4 steps) and 30 s (14×14×14 k-mesh, 2 steps) on 4 vCPUs (Intel Xeon).", "HSEsol relaxation (2 atoms, 9×9×9 k-mesh, 5 steps): 1.9 min on 16 vCPUs (Intel Xeon).", "Together these used 38 vCPU-minutes."]}}